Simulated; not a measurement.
{"what": "The passage of one Mo atom through monolayer 1T-PtSe₂ with two Se vacancies, one in each face and as close as they can be.", "series": ["Metals through monolayer 1T-PtSe₂ with two Se vacancies, one in each face and as close as they can be (the metal changes)", "Mo through openings in monolayer 1T-PtSe₂ (the opening changes)", "Mo through sheets with two chalcogen vacancies, one in each face and as close as they can be (the sheet changes)"], "method": "Plane-wave PAW DFT in our DFT code, with a smooth cutoff about 570 eV, Gaussian smearing of 0.01 eV, a dipole correction and a search for lower electronic states at each minimum and top. Structures, and every value that names no other method, are from r²SCAN+rVV10 on Γ alone, at its own lattice constant. The values of HSE06+rVV10, rev-vdW-DF2, RPBE are single points at those structures, and not their own minima or saddles. HSE06's rVV10 has our DFT code's own fitted damping. RPBE has no dispersion. Each value under energies includes the change that r²SCAN+rVV10 gave on a Γ-centred 3×3 k-mesh. The periodic cell is neutral, with one guest, and the sheet free-standing, with no substrate, metal film or field. Energies are static, with no zero-point or thermal terms, and with collinear spin and no spin–orbit coupling.", "search": "The learned potential PET-MAD-S 1.6 proposed the structures: it dropped the atom on up to ten spots of each face (or of one, where they're alike) and put it at 16 random places in the sheet, all within 3.4 Å of the defect's middle, and relaxed 12 ways through, of which 2 had their minima relaxed in DFT. The minima and tops given here were then relaxed in r²SCAN+rVV10, with every atom free and the cell fixed, the tops by a climbing elastic band. The atom was also dropped into the widest channel, and straight over the potential's best landing, in r²SCAN+rVV10 itself. The path is the lowest over all those hops, which may be joined through copies by symmetry. Hops that looked far lower than the highest weren't climbed. No path was tried on which the atom stays behind in place of one of the sheet's, so a lower route may exist. As the faces are alike, r²SCAN+rVV10 also climbed a band, with no proposal, from one or more of the stops on the lowest path found until then to the same stop turned over, so that the way out could be a copy of the way in.", "lab_check": "The barriers are unchecked, as we found no measured one for a metal's passage through a known opening. Against related measurements, mostly on supported sheets or bulk crystals, r²SCAN+rVV10 missed two of our marks. Taking a top under the free atom's energy plus 0.3 eV as passable, it gave 4 of 5 reported outcomes (3 of them inferred with DFT's help), but not the only one that was blocked, Au at bilayer silica. For K on graphene it gave a binding 46% (0.46 eV) stronger, and a height just over 7% lower, than those on graphite, against marks of 25% and 7%. It met our marks on 6 bond lengths in graphene's holes (1.2% off on average; 4 are EXAFS fits of N-doped carbon powders) and on adatoms' sites and magnetism (5 of 6 right, but not Co's site).", "known_errors": "The search can miss a lower path or minimum. A second one, with other random starts and twice the effort, moved 5 of 58 random cases' barriers by over 0.1 eV: one down by 0.4 eV (53%), and four up by 8 to 14%. Another learned potential led DFT to a barrier over 0.1 eV lower in 2 of 27 (by 4 to 5%), and to such a deeper minimum in 1 of 28 (by 7% of its binding). Cells about twice as large moved 10 barriers by 0.05 eV on average (1.5% of their mean, but 45% of the smallest), and their binding energies by up to 7%, though the cases that depend most on the k-mesh weren't among them. In 4 cases VASP, on the same structures, differed by up to 0.02 eV in the barrier (at most 8%) and up to 0.13 eV in the binding energy (29% of that one).", "definitions": "A minimum counts if the guest has pulled none of the sheet's atoms from its place and lies within 4.2 Å of the defect's axis, or else only where no other was found. A landing is the lowest such one that an atom dropped from that side relaxed into, which can lie within the sheet, or at which the proposed paths stopped at over 1.8 Å from the middle on that side, if the way from there has the same top. A barrier is the path's top over that landing, so it leaves out the energy to get away again afterwards. The binding energy is the free atom's and the empty sheet's, less that of the deepest minimum that counts, which needn't lie on the path. A height is over the sheet's middle plane, as that lies about the atom. The solid metal is bcc Mo.", "doubts": ["Some of these results are doubtful; see the notes after them."], "empty_sheet": {"cell": "Pt16Se30", "unstrained_lattice_constant_A": 3.684, "faces_are_alike": true, "widest_straight_channel_radius_to_the_nuclei_A": 2.01, "cell_moment_muB": {"r²SCAN+rVV10": 0.0, "HSE06+rVV10": 0.0, "rev-vdW-DF2": 0.0, "RPBE": 0.0}, "highest_filled_and_lowest_empty_level_from_the_upper_vacuum_eV": {"r²SCAN+rVV10": [-5.62, -4.86], "HSE06+rVV10": [-5.77, -4.76]}, "about": "This is the lowest form that was found from starts near the plain cut. One whose atoms have hopped to other sites could be lower.", "largest_move_as_the_opening_relaxed_A": 0.13}, "free_atom_moment_muB": {"r²SCAN+rVV10": 6.0, "HSE06+rVV10": 6.0, "rev-vdW-DF2": 6.0, "RPBE": 6.0}, "outcome": "A trap lies on the path, out of which the atom has to climb about 2.1 eV in r²SCAN+rVV10, more than the barrier from above.", "energies": {"barrier_from_above_eV": {"r²SCAN+rVV10": 0.54, "HSE06+rVV10": 0.6, "rev-vdW-DF2": 0.4, "RPBE": 0.32}, "binding_energy_eV": {"r²SCAN+rVV10": 4.52, "HSE06+rVV10": 4.5, "rev-vdW-DF2": 4.73, "RPBE": 3.59}, "top_over_the_free_atom_eV": {"r²SCAN+rVV10": -3.98, "HSE06+rVV10": -3.9, "rev-vdW-DF2": -4.34, "RPBE": -3.27}, "deepest_minimum_over_the_solid_metal_eV": {"r²SCAN+rVV10": 1.47}, "top_over_the_solid_metal_eV": {"r²SCAN+rVV10": 2.01}}, "agreement": {"barrier_from_above": "The 4 functionals span 0.28 eV (52% of r²SCAN+rVV10's value), and agree on the sign.", "binding_energy": "The 4 functionals span 1.14 eV (25% of r²SCAN+rVV10's value), and agree on the sign.", "top_over_the_free_atom": "The 4 functionals span 1.07 eV (27% of r²SCAN+rVV10's value), and agree on the sign."}, "landing_from_above": {"height_A": 1.25, "nearest_neighbours_A": {"Pt": [2.46, 2.46, 2.51]}, "guest_hirshfeld_moment_muB": 2.13, "guest_bader_charge_e": 0.98, "largest_move_of_a_sheet_atom_A": 0.22, "cell_moment_muB": {"r²SCAN+rVV10": 2.0, "HSE06+rVV10": 2.0, "rev-vdW-DF2": 2.0, "RPBE": 2.0}, "highest_filled_and_lowest_empty_level_from_the_upper_vacuum_eV": {"r²SCAN+rVV10": [-5.4, -4.78], "HSE06+rVV10": [-5.78, -4.56]}}, "top_of_the_path": {"height_A": 1.27, "nearest_neighbours_A": {"Pt": [2.46, 2.49, 2.63], "Se": [2.92]}, "guest_hirshfeld_moment_muB": 2.2, "guest_bader_charge_e": 1.07, "sheet_bonds_opened": ["Pt–Se from 2.51 to 3.32 Å"], "largest_move_of_a_sheet_atom_A": 0.73, "cell_moment_muB": {"r²SCAN+rVV10": 2.0, "HSE06+rVV10": 2.0, "rev-vdW-DF2": 2.0, "RPBE": 2.0}, "highest_filled_and_lowest_empty_level_from_the_upper_vacuum_eV": {"r²SCAN+rVV10": [-5.37, -4.97], "HSE06+rVV10": [-5.69, -4.88]}, "energy_of_bending_the_sheet_alone_eV": 1.67}, "lower_minimum_with_an_atom_of_the_sheet_out_of_its_place": {"under_the_deepest_that_counts_eV": 1.31, "height_A": 0.04, "from_the_axis_A": 2.42, "nearest_neighbours_A": {"Se": [2.37, 2.5, 2.53, 2.56], "Pt": [2.45, 3.09]}, "sheet_bonds_opened": ["Pt–Se from 2.51 to 3.78 Å", "Pt–Se from 2.51 to 4.81 Å", "Pt–Se from 2.47 to 3.33 Å", "Pt–Se from 2.47 to 3.29 Å"], "sheet_bonds_made": ["Pt–Pt from 3.42 to 2.58 Å", "Pt–Pt from 3.58 to 2.57 Å"]}, "path": {"about": "From above to below, in r²SCAN+rVV10, without the finer mesh. Energies count from the landing from above, and the images' include the smearing's entropy.", "steps": [{"minimum_eV": 0.0, "height_A": 1.25, "nearest_neighbours_A": {"Pt": [2.46, 2.46, 2.51]}}, {"hop": "climbed", "top_eV": 0.8, "images_height_A": [1.25, 1.28, 1.27, 1.04, 0.66], "images_eV": [0.0, 0.3, 0.8, 0.4, 0.3], "images_cell_moment_muB": [2.0, 2.0, 2.0, 2.0, 2.0]}, {"minimum_eV": 0.3, "height_A": 0.66, "nearest_neighbours_A": {"Pt": [2.41, 2.54, 2.8], "Se": [2.45, 2.56]}}, {"hop": "a copy of another by symmetry", "top_eV": 0.35, "images_height_A": [0.66, 0.9, 0.72, 0.27, -0.01, -0.04], "images_eV": [0.3, 0.35, -0.2, -1.17, -1.23, -1.31], "images_cell_moment_muB": [2.0, 2.0, 2.0, 2.0, 2.0, 2.0]}, {"minimum_eV": -1.31, "height_A": -0.04, "nearest_neighbours_A": {"Se": [2.37, 2.5, 2.53, 2.56], "Pt": [2.45, 3.09]}}, {"hop": "climbed", "top_eV": -0.72, "images_height_A": [-0.04, 0.07, 0.11, 0.1, 0.13, 0.2, 0.1, -0.02, 0.04], "images_eV": [-1.31, -1.15, -0.77, -0.87, -1.08, -1.03, -0.72, -1.19, -1.31], "images_cell_moment_muB": [2.0, 2.0, 0.0, 0.0, 0.0, 0.0, 2.0, 2.0, 2.0], "its_dips_relaxed": [{"minimum_eV": -1.1, "height_A": 0.17, "nearest_neighbours_A": {"Pt": [2.34, 3.02, 3.05], "Se": [2.38, 2.4, 2.4]}}]}, {"minimum_eV": -1.31, "height_A": 0.04, "nearest_neighbours_A": {"Se": [2.37, 2.5, 2.53, 2.56], "Pt": [2.45, 3.09]}}, {"hop": "climbed", "top_eV": 0.35, "images_height_A": [0.04, 0.01, -0.27, -0.72, -0.9, -0.66], "images_eV": [-1.31, -1.23, -1.17, -0.2, 0.35, 0.3], "images_cell_moment_muB": [2.0, 2.0, 2.0, 2.0, 2.0, 2.0]}, {"minimum_eV": 0.3, "height_A": -0.66, "nearest_neighbours_A": {"Pt": [2.41, 2.54, 2.8], "Se": [2.45, 2.56]}}, {"hop": "a copy of another by symmetry", "top_eV": 0.8, "images_height_A": [-0.66, -1.04, -1.27, -1.28, -1.25], "images_eV": [0.3, 0.4, 0.8, 0.3, 0.0], "images_cell_moment_muB": [2.0, 2.0, 2.0, 2.0, 2.0]}, {"minimum_eV": 0.0, "height_A": -1.25, "nearest_neighbours_A": {"Pt": [2.46, 2.46, 2.51]}}], "crosses_this_far_from_the_axis_A": 2.1, "higher_paths_tops_eV": [0.96, 1.05]}, "structures": {"about": "Cartesian positions in Å, from r²SCAN+rVV10, of the guest and of 24 of the sheet's atoms about its way.", "cell": [[14.737, 0.0, 0.0], [-7.368, 12.763, 0.0], [0.0, 0.0, 17.0]], "empty": ["Pt -0.85 1.48 0.00", "Pt -2.74 4.75 0.00", "Se -0.89 3.64 1.27", "Se -2.71 2.59 -1.27", "Pt 0.85 -1.48 0.00", "Se 2.71 -2.59 1.27", "Se 0.89 -3.64 -1.27", "Pt 2.72 1.57 -0.09", "Se 4.52 0.53 1.29", "Se 2.66 -0.51 -1.37", "Pt 0.90 4.73 -0.05", "Se 2.72 3.66 1.29", "Se 0.89 2.56 -1.37", "Se -0.93 5.83 -1.37", "Pt 4.55 -1.58 -0.05", "Se 4.64 2.68 -1.32", "Se 2.77 5.84 -1.33", "Pt -4.55 1.58 0.05", "Se -2.66 0.51 1.37", "Se -4.52 -0.53 -1.29", "Pt -0.90 -4.73 0.05", "Pt -2.72 -1.57 0.09", "Se -0.89 -2.56 1.37", "Se -2.72 -3.66 -1.29"], "landing_from_above": ["Mo 0.94 0.54 1.23", "Pt -0.94 1.56 0.01", "Pt -2.76 4.78 0.00", "Se -0.92 3.70 1.29", "Se -2.87 2.69 -1.38", "Pt 0.88 -1.60 0.02", "Se 2.75 -2.64 1.29", "Se 0.89 -3.83 -1.38", "Pt 2.79 1.61 -0.08", "Se 4.56 0.53 1.30", "Se 2.68 -0.53 -1.35", "Pt 0.91 4.76 -0.04", "Se 2.74 3.69 1.30", "Se 0.88 2.58 -1.35", "Se -0.93 5.84 -1.36", "Pt 4.57 -1.59 -0.04", "Se 4.76 2.75 -1.41", "Se 2.77 5.85 -1.32", "Pt -4.59 1.59 0.05", "Se -2.72 0.53 1.38", "Se -4.53 -0.52 -1.29", "Pt -0.92 -4.77 0.05", "Pt -2.73 -1.58 0.09", "Se -0.90 -2.62 1.38", "Se -2.72 -3.66 -1.29"], "top_of_the_path": ["Mo 0.72 1.14 1.16", "Pt -1.00 1.07 -0.59", "Pt -2.70 4.69 0.07", "Se -0.74 3.65 1.49", "Se -2.82 2.67 -1.42", "Pt 0.77 -1.31 0.19", "Se 2.64 -2.56 1.33", "Se 0.92 -3.69 -1.26", "Pt 2.81 1.67 -0.09", "Se 4.57 0.58 1.31", "Se 2.62 -0.49 -1.24", "Pt 0.92 4.71 -0.05", "Se 2.76 3.72 1.31", "Se 0.92 2.56 -1.50", "Se -0.93 5.79 -1.31", "Pt 4.53 -1.57 0.02", "Se 4.80 2.77 -1.42", "Se 2.77 5.82 -1.35", "Pt -4.60 1.59 -0.03", "Se -2.64 0.55 1.15", "Se -4.61 -0.54 -1.36", "Pt -0.91 -4.71 0.10", "Pt -2.81 -1.59 0.04", "Se -0.98 -2.54 1.41", "Se -2.72 -3.69 -1.30"]}, "notes_on_the_results": {"doubts": ["The finer k-mesh moved r²SCAN+rVV10's barrier from 0.80 to 0.54 eV, so it probably depends on the cell's size too."]}, "run_times": ["relaxation with r²SCAN+rVV10 in our DFT code (3 atoms): 9 s on 8 vCPUs (AMD EPYC).", "starting structures, relaxed by the learned potential PET-MAD-S 1.6 (46 atoms): 24 s on 4 vCPUs (AMD EPYC).", "r²SCAN+rVV10 relaxations in our DFT code, with searches for lower electronic states, 35 runs (46 to 47 atoms): 107 to 738 s each on 16 vCPUs (AMD EPYC, Intel Xeon).", "a search for resting places and paths, by the learned potential PET-MAD-S 1.6 (47 atoms): 1,142 s on 8 vCPUs (AMD EPYC).", "r²SCAN+rVV10 climbing elastic band in our DFT code, with a search for lower electronic states at its top, 8 runs (47 atoms): 811 to 1,830 s each on 16 vCPUs (AMD EPYC).", "single points in our DFT code, with searches for lower electronic states, by r²SCAN+rVV10, rev-vdW-DF2, RPBE, 4 runs (1 to 47 atoms): 42 to 1,430 s each on 16 vCPUs (AMD EPYC, Intel Xeon).", "HSE06+rVV10 single point in our DFT code, started from r²SCAN+rVV10's, with searches for lower electronic states, 3 runs (1 to 47 atoms): 19 to 39 s each on one H200.", "HSE06+rVV10 single point in our DFT code, started from r²SCAN+rVV10's, with searches for lower electronic states (47 atoms): 38 s on one H100.", "single points in our DFT code, with searches for lower electronic states, by r²SCAN+rVV10 (46 atoms): 246 s on 16 vCPUs (AMD EPYC).", "r²SCAN+rVV10 relaxation of the solid metal in our DFT code (1 atoms): 11 s on 8 vCPUs (AMD EPYC)."]}